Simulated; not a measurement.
{"material": "amorphous P₀.₅Sc₀.₅O₁.₇₁N₀.₁₉ on 4H-SiC", "family": "amorphous insulators on GaN and silicon carbide", "design": {"channel": "4H-SiC", "host": "P", "guest": "Sc", "share": 0.5, "nitrogen": 0.1}, "what": "one periodic stack of amorphous P₀.₅Sc₀.₅O₁.₇₁N₀.₁₉ and 4H-SiC(0001), with two interfaces", "formula": "Sc18C120H24N8O72P18Si120", "method": "Quenched from the melt with the learned potential PET-MAD, and partly relaxed in r²SCAN with the channel's inner planes held. The barriers use this stack's line-up, HSE06 edges for the channel, and dielectric-dependent PBE0 edges for the vibrating glass. The channel is two mirrored halves, whose backs are capped with hydrogen and face each other across a gap.", "check_against_measurements": {"summary": "Barriers for holes were compared with 18 photoemission values from three groups, mostly of simple oxides on GaN. A change of insulator within one group's values was 0.63 eV off, against 1.03 eV for predicting no change, but among the metal oxides alone it was hardly better than predicting no change. Barriers for electrons failed the same check (1.6 eV off, no better than no change), and oxynitrides, the interface's own dipole and the other properties are unchecked.", "properties": {"barrier for holes": {"bar": "missed, with an error in a change of 0.63 eV, where 0.5 was allowed and predicting no change gives 1.03", "least_change_taken_as_resolved": "0.65 eV"}}, "failed": {"barrier for electrons": "an error in a change of 1.63 eV, against a bar of 0.50 and 1.60 for predicting no change"}}, "known_limit": "Against 12 measured cases on GaN and SiC, ten of this method's conduction edges were within about 0.8 eV, as often high as low. MgO's was about 3 eV too low, and that of an oxide of Al and Ti 1.5 eV too high. So a change in the barrier for electrons between insulators was no better than predicting none.", "caveats": ["By our own rule, a cell is partly crystallised if its cations' strongest Bragg peak is over half a perfect crystal's. Glassy ones have 0.15 to 0.4 of it, and some lie between.", "The hybrid's gaps of these glasses can miss those of real films by about 2 eV either way. Silica's is 9.9 eV against a measured 8.9 (Afanas'ev and Stesmans, 2000), and MgO's barriers on GaN are 2.3 eV for holes and 0.1 for electrons, against a measured 1.2 and 2.8 (Supardan and colleagues, 2019)."], "quench_ps": 14.4, "partly_crystallised": false, "strongest_bragg_peak_of_the_cations": 0.253, "barriers_ev": {"electrons": 3.2, "holes": 0.871}, "r2scan_gap_at_one_k_point_ev": 2.201, "largest_force_left_ev_angstrom": 0.265, "structure_from_learned_potential": {"lattice_angstrom": [[9.228, 5.328, 0.0], [-9.228, 5.328, 0.0], [0.0, 0.0, 46.307]], "sites_fractional": [["Si", 0.004, 0.495, 0.592], ["Si", 0.179, 0.8395, 0.5938], ["Si", 0.9969, 0.99, 0.5909], ["Si", 0.1628, 0.3251, 0.5921], ["Si", 0.335, 0.6645, 0.5915], ["Si", 0.3322, 0.1767, 0.5915], ["Si", 0.504, 0.5048, 0.5907], ["Si", 0.6624, 0.831, 0.5898], ["Si", 0.5048, 0.0044, 0.5909], ["Si", 0.6637, 0.3271, 0.5918], ["Si", 0.8384, 0.6685, 0.5905], ["Si", 0.8379, 0.1693, 0.5902], ["C", 0.1686, 0.6658, 0.5797], ["C", 0.3395, 0.0096, 0.5789], ["C", 0.1609, 0.1607, 0.5778], ["C", 0.3319, 0.4956, 0.5787], ["C", 0.4972, 0.8336, 0.5775], ["C", 0.5035, 0.3376, 0.5782], ["C", 0.6704, 0.6685, 0.5771], ["C", 0.8321, 0.998, 0.5788], ["C", 0.6708, 0.1674, 0.5772], ["C", 0.8343, 0.4966, 0.5803], ["C", 0.0064, 0.8309, 0.5776], ["C", 0.0033, 0.3326, 0.5768], ["Si", 0.1669, 0.6665, 0.538], ["Si", 0.3341, 0.002, 0.5378], ["Si", 0.1654, 0.1653, 0.5372], ["Si", 0.3324, 0.4988, 0.5375], ["Si", 0.4989, 0.8334, 0.5369], ["Si", 0.5007, 0.334, 0.5373], ["Si", 0.6673, 0.6669, 0.5367], ["Si", 0.8331, 0.9997, 0.5373], ["Si", 0.6673, 0.167, 0.5369], ["Si", 0.8334, 0.4991, 0.5379], ["Si", 0.0018, 0.8332, 0.5372], ["Si", 0.001, 0.3335, 0.5368], ["C", 0.1667, 0.5, 0.5239], ["C", 0.3333, 0.8333, 0.5239], ["C", 0.1667, 1.0, 0.5239], ["C", 0.3333, 0.3333, 0.5239], ["C", 0.5, 0.6667, 0.5239], ["C", 0.5, 0.1667, 0.5239], ["C", 0.6667, 0.5, 0.5239], ["C", 0.8333, 0.8333, 0.5239], ["C", 0.6667, 1.0, 0.5239], ["C", 0.8333, 0.3333, 0.5239], ["C", 0.0, 0.6667, 0.5239], ["C", 0.0, 0.1667, 0.5239], ["Si", 0.1667, 0.5, 0.483], ["Si", 0.3333, 0.8333, 0.483], ["Si", 0.1667, 1.0, 0.483], ["Si", 0.3333, 0.3333, 0.483], ["Si", 0.5, 0.6667, 0.483], ["Si", 0.5, 0.1667, 0.483], ["Si", 0.6667, 0.5, 0.483], ["Si", 0.8333, 0.8333, 0.483], ["Si", 0.6667, 1.0, 0.483], ["Si", 0.8333, 0.3333, 0.483], ["Si", 0.0, 0.6667, 0.483], ["Si", 0.0, 0.1667, 0.483], ["C", 0.1667, 0.6667, 0.4694], ["C", 0.3333, 0.0, 0.4694], ["C", 0.1667, 0.1667, 0.4694], ["C", 0.3333, 0.5, 0.4694], ["C", 0.5, 0.8333, 0.4694], ["C", 0.5, 0.3333, 0.4694], ["C", 0.6667, 0.6667, 0.4694], ["C", 0.8333, 0.0, 0.4694], ["C", 0.6667, 0.1667, 0.4694], ["C", 0.8333, 0.5, 0.4694], ["C", 0.0, 0.8333, 0.4694], ["C", 0.0, 0.3333, 0.4694], ["Si", 0.1667, 0.6667, 0.4287], ["Si", 0.3333, 0.0, 0.4287], ["Si", 0.1667, 0.1667, 0.4287], ["Si", 0.3333, 0.5, 0.4287], ["Si", 0.5, 0.8333, 0.4287], ["Si", 0.5, 0.3333, 0.4287], ["Si", 0.6667, 0.6667, 0.4287], ["Si", 0.8333, 0.0, 0.4287], ["Si", 0.6667, 0.1667, 0.4287], ["Si", 0.8333, 0.5, 0.4287], ["Si", 0.0, 0.8333, 0.4287], ["Si", 0.0, 0.3333, 0.4287], ["C", 1.0, 0.5, 0.4152], ["C", 0.1667, 0.8333, 0.4152], ["C", 0.0, 0.0, 0.4152], ["C", 0.1667, 0.3333, 0.4152], ["C", 0.3333, 0.6667, 0.4152], ["C", 0.3333, 0.1667, 0.4152], ["C", 0.5, 0.5, 0.4152], ["C", 0.6667, 0.8333, 0.4152], ["C", 0.5, 1.0, 0.4152], ["C", 0.6667, 0.3333, 0.4152], ["C", 0.8333, 0.6667, 0.4152], ["C", 0.8333, 0.1667, 0.4152], ["Si", 1.0, 0.5, 0.3743], ["Si", 0.1667, 0.8333, 0.3743], ["Si", 0.0, 0.0, 0.3743], ["Si", 0.1667, 0.3333, 0.3743], ["Si", 0.3333, 0.6667, 0.3743], ["Si", 0.3333, 0.1667, 0.3743], ["Si", 0.5, 0.5, 0.3743], ["Si", 0.6667, 0.8333, 0.3743], ["Si", 0.5, 1.0, 0.3743], ["Si", 0.6667, 0.3333, 0.3743], ["Si", 0.8333, 0.6667, 0.3743], ["Si", 0.8333, 0.1667, 0.3743], ["C", 0.1667, 0.6667, 0.3607], ["C", 0.3333, 0.0, 0.3607], ["C", 0.1667, 0.1667, 0.3607], ["C", 0.3333, 0.5, 0.3607], ["C", 0.5, 0.8333, 0.3607], ["C", 0.5, 0.3333, 0.3607], ["C", 0.6667, 0.6667, 0.3607], ["C", 0.8333, 0.0, 0.3607], ["C", 0.6667, 0.1667, 0.3607], ["C", 0.8333, 0.5, 0.3607], ["C", 0.0, 0.8333, 0.3607], ["C", 0.0, 0.3333, 0.3607], ["H", 0.1667, 0.6667, 0.3376], ["H", 0.3333, 0.0, 0.3376], ["H", 0.1667, 0.1667, 0.3376], ["H", 0.3333, 0.5, 0.3376], ["H", 0.5, 0.8333, 0.3376], ["H", 0.5, 0.3333, 0.3376], ["H", 0.6667, 0.6667, 0.3376], ["H", 0.8333, 0.0, 0.3376], ["H", 0.6667, 0.1667, 0.3376], ["H", 0.8333, 0.5, 0.3376], ["H", 0.0, 0.8333, 0.3376], ["H", 0.0, 0.3333, 0.3376], ["Si", 0.0015, 0.503, 0.0021], ["Si", 0.1658, 0.8361, 0.9999], ["Si", 0.9983, 0.0056, 0.0004], ["Si", 0.1654, 0.3391, 0.0032], ["Si", 0.3313, 0.6681, 0.003], ["Si", 0.3297, 0.1719, 0.9993], ["Si", 0.5014, 0.5059, 0.9993], ["Si", 0.6713, 0.8376, 0.9982], ["Si", 0.5014, 0.01, 0.9998], ["Si", 0.6651, 0.338, 0.9981], ["Si", 0.8353, 0.6714, 0.9981], ["Si", 0.8317, 0.173, 0.0002], ["C", 0.1667, 0.6704, 0.0146], ["C", 0.3331, 0.0051, 0.0129], ["C", 0.1654, 0.1719, 0.0137], ["C", 0.335, 0.5035, 0.0146], ["C", 0.5011, 0.8383, 0.0111], ["C", 0.4981, 0.3372, 0.0126], ["C", 0.6681, 0.6705, 0.0128], ["C", 0.8311, 0.0037, 0.0133], ["C", 0.6648, 0.1719, 0.0137], ["C", 0.8341, 0.5033, 0.0122], ["C", 0.0, 0.8375, 0.0131], ["C", 0.9998, 0.3371, 0.015], ["Si", 0.1664, 0.6674, 0.0552], ["Si", 0.3336, 0.0014, 0.0542], ["Si", 0.1665, 0.1674, 0.0547], ["Si", 0.3341, 0.5002, 0.0552], ["Si", 0.5009, 0.8348, 0.054], ["Si", 0.4998, 0.3339, 0.0538], ["Si", 0.6674, 0.6675, 0.0539], ["Si", 0.8326, 1.0, 0.0542], ["Si", 0.6659, 0.1677, 0.0543], ["Si", 0.8331, 0.5005, 0.0539], ["Si", 0.9995, 0.8337, 0.0541], ["Si", 0.9996, 0.3336, 0.0553], ["C", 0.1667, 0.5, 0.0678], ["C", 0.3333, 0.8333, 0.0678], ["C", 0.1667, 1.0, 0.0678], ["C", 0.3333, 0.3333, 0.0678], ["C", 0.5, 0.6667, 0.0678], ["C", 0.5, 0.1667, 0.0678], ["C", 0.6667, 0.5, 0.0678], ["C", 0.8333, 0.8333, 0.0678], ["C", 0.6667, 1.0, 0.0678], ["C", 0.8333, 0.3333, 0.0678], ["C", 0.0, 0.6667, 0.0678], ["C", 0.0, 0.1667, 0.0678], ["Si", 0.1667, 0.5, 0.1087], ["Si", 0.3333, 0.8333, 0.1087], ["Si", 0.1667, 1.0, 0.1087], ["Si", 0.3333, 0.3333, 0.1087], ["Si", 0.5, 0.6667, 0.1087], ["Si", 0.5, 0.1667, 0.1087], ["Si", 0.6667, 0.5, 0.1087], ["Si", 0.8333, 0.8333, 0.1087], ["Si", 0.6667, 1.0, 0.1087], ["Si", 0.8333, 0.3333, 0.1087], ["Si", 0.0, 0.6667, 0.1087], ["Si", 0.0, 0.1667, 0.1087], ["C", 0.1667, 0.6667, 0.1224], ["C", 0.3333, 0.0, 0.1224], ["C", 0.1667, 0.1667, 0.1224], ["C", 0.3333, 0.5, 0.1224], ["C", 0.5, 0.8333, 0.1224], ["C", 0.5, 0.3333, 0.1224], ["C", 0.6667, 0.6667, 0.1224], ["C", 0.8333, 0.0, 0.1224], ["C", 0.6667, 0.1667, 0.1224], ["C", 0.8333, 0.5, 0.1224], ["C", 0.0, 0.8333, 0.1224], ["C", 0.0, 0.3333, 0.1224], ["Si", 0.1667, 0.6667, 0.1631], ["Si", 0.3333, 0.0, 0.1631], ["Si", 0.1667, 0.1667, 0.1631], ["Si", 0.3333, 0.5, 0.1631], ["Si", 0.5, 0.8333, 0.1631], ["Si", 0.5, 0.3333, 0.1631], ["Si", 0.6667, 0.6667, 0.1631], ["Si", 0.8333, 0.0, 0.1631], ["Si", 0.6667, 0.1667, 0.1631], ["Si", 0.8333, 0.5, 0.1631], ["Si", 0.0, 0.8333, 0.1631], ["Si", 0.0, 0.3333, 0.1631], ["C", 1.0, 0.5, 0.1766], ["C", 0.1667, 0.8333, 0.1766], ["C", 0.0, 0.0, 0.1766], ["C", 0.1667, 0.3333, 0.1766], ["C", 0.3333, 0.6667, 0.1766], ["C", 0.3333, 0.1667, 0.1766], ["C", 0.5, 0.5, 0.1766], ["C", 0.6667, 0.8333, 0.1766], ["C", 0.5, 1.0, 0.1766], ["C", 0.6667, 0.3333, 0.1766], ["C", 0.8333, 0.6667, 0.1766], ["C", 0.8333, 0.1667, 0.1766], ["Si", 1.0, 0.5, 0.2175], ["Si", 0.1667, 0.8333, 0.2175], ["Si", 0.0, 0.0, 0.2175], ["Si", 0.1667, 0.3333, 0.2175], ["Si", 0.3333, 0.6667, 0.2175], ["Si", 0.3333, 0.1667, 0.2175], ["Si", 0.5, 0.5, 0.2175], ["Si", 0.6667, 0.8333, 0.2175], ["Si", 0.5, 1.0, 0.2175], ["Si", 0.6667, 0.3333, 0.2175], ["Si", 0.8333, 0.6667, 0.2175], ["Si", 0.8333, 0.1667, 0.2175], ["C", 0.1667, 0.6667, 0.2311], ["C", 0.3333, 0.0, 0.2311], ["C", 0.1667, 0.1667, 0.2311], ["C", 0.3333, 0.5, 0.2311], ["C", 0.5, 0.8333, 0.2311], ["C", 0.5, 0.3333, 0.2311], ["C", 0.6667, 0.6667, 0.2311], ["C", 0.8333, 0.0, 0.2311], ["C", 0.6667, 0.1667, 0.2311], ["C", 0.8333, 0.5, 0.2311], ["C", 0.0, 0.8333, 0.2311], ["C", 0.0, 0.3333, 0.2311], ["H", 0.1667, 0.6667, 0.2542], ["H", 0.3333, 0.0, 0.2542], ["H", 0.1667, 0.1667, 0.2542], ["H", 0.3333, 0.5, 0.2542], ["H", 0.5, 0.8333, 0.2542], ["H", 0.5, 0.3333, 0.2542], ["H", 0.6667, 0.6667, 0.2542], ["H", 0.8333, 0.0, 0.2542], ["H", 0.6667, 0.1667, 0.2542], ["H", 0.8333, 0.5, 0.2542], ["H", 0.0, 0.8333, 0.2542], ["H", 0.0, 0.3333, 0.2542], ["Sc", 0.0339, 0.3751, 0.8869], ["O", 0.4109, 0.445, 0.8633], ["O", 0.7361, 0.0018, 0.8265], ["O", 0.5141, 0.5416, 0.6261], ["P", 0.5058, 0.1896, 0.7487], ["Sc", 0.998, 0.0748, 0.8744], ["N", 0.172, 0.2748, 0.8906], ["O", 0.5025, 0.0381, 0.9633], ["Sc", 0.1758, 0.698, 0.8378], ["O", 0.337, 0.3842, 0.6686], ["O", 0.6786, 0.0653, 0.9217], ["O", 0.3727, 0.0431, 0.7506], ["O", 0.8562, 0.6038, 0.7603], ["O", 0.6249, 0.2042, 0.7735], ["P", 0.3335, 0.3125, 0.8829], ["O", 0.3565, 0.8349, 0.8584], ["O", 0.9761, 0.3202, 0.6734], ["O", 0.4673, 0.3034, 0.7571], ["O", 0.3305, 0.236, 0.6241], ["P", 0.836, 0.1978, 0.9328], ["O", 0.037, 0.5106, 0.9658], ["O", 0.1706, 0.8305, 0.965], ["N", 0.9905, 0.8344, 0.7929], ["N", 0.8487, 0.8921, 0.8944], ["Sc", 0.5882, 0.5237, 0.8373], ["O", 0.656, 0.5591, 0.7285], ["O", 0.8159, 0.1593, 0.7337], ["P", 0.9166, 0.82, 0.6467], ["O", 0.5379, 0.0243, 0.6261], ["P", 0.5192, 0.9965, 0.9314], ["Sc", 0.1497, 0.1936, 0.9343], ["O", 0.5231, 0.7717, 0.8081], ["O", 0.168, 0.1074, 0.6656], ["O", 0.4814, 0.1384, 0.819], ["O", 0.5625, 0.952, 0.7455], ["O", 0.6769, 0.8346, 0.9623], ["P", 0.0068, 0.7057, 0.7779], ["O", 0.3577, 0.6824, 0.7636], ["O", 0.7851, 0.9533, 0.7655], ["O", 0.3315, 0.1799, 0.8687], ["O", 0.8585, 0.1928, 0.6258], ["O", 0.6558, 0.3501, 0.9635], ["Sc", 0.2611, 0.9932, 0.9389], ["P", 0.9965, 0.3193, 0.6419], ["P", 0.719, 0.9967, 0.7406], ["O", 0.1273, 0.7527, 0.7567], ["O", 0.2981, 0.8547, 0.6989], ["P", 0.045, 0.8692, 0.8261], ["O", 0.166, 0.3649, 0.9654], ["O", 0.6868, 0.1735, 0.6684], ["O", 0.5138, 0.6797, 0.6716], ["O", 0.4152, 0.5137, 0.7909], ["O", 0.4379, 0.8351, 0.9311], ["O", 0.8475, 0.4902, 0.712], ["P", 0.2458, 0.254, 0.6517], ["O", 0.642, 0.4009, 0.8048], ["Sc", 0.7914, 0.2784, 0.7044], ["Sc", 0.6052, 0.4541, 0.9349], ["Sc", 0.7874, 0.8654, 0.8022], ["O", 0.4407, 0.0531, 0.9123], ["Sc", 0.8623, 0.4973, 0.8386], ["O", 0.9925, 0.9747, 0.835], ["O", 0.9798, 0.7318, 0.8454], ["O", 0.0112, 0.4627, 0.6273], ["O", 0.9995, 0.0175, 0.9654], ["O", 0.3106, 0.6345, 0.9665], ["O", 0.8887, 0.7488, 0.7134], ["O", 0.8629, 0.3302, 0.9154], ["O", 0.2144, 0.8566, 0.6271], ["Sc", 0.6921, 0.7376, 0.6993], ["P", 0.7656, 0.1422, 0.8432], ["O", 0.9764, 0.956, 0.6258], ["Sc", 0.4017, 0.0444, 0.857], ["P", 0.696, 0.7597, 0.8883], ["Sc", 0.2399, 0.9391, 0.6692], ["O", 0.6953, 0.6557, 0.8011], ["O", 0.4345, 0.1277, 0.6605], ["P", 0.6244, 0.2472, 0.8058], ["O", 0.8355, 0.6765, 0.963], ["N", 0.8347, 0.2007, 0.9655], ["P", 0.5031, 0.6708, 0.6399], ["O", 0.184, 0.5149, 0.9214], ["O", 0.7022, 0.4738, 0.8606], ["O", 0.4095, 0.3348, 0.9133], ["N", 0.6637, 0.6456, 0.9139], ["O", 0.4979, 0.5177, 0.9636], ["N", 0.1325, 0.2992, 0.6298], ["N", 0.9082, 0.2, 0.861], ["Sc", 0.516, 0.6947, 0.9355], ["O", 0.3058, 0.1664, 0.9639], ["O", 0.6403, 0.2958, 0.6271], ["Sc", 0.8769, 0.8491, 0.9369], ["Sc", 0.5441, 0.8469, 0.8501], ["O", 0.8442, 0.6824, 0.6259], ["P", 0.5726, 0.1548, 0.6474], ["Sc", 0.3392, 0.8456, 0.7388], ["O", 0.0238, 0.8078, 0.6647], ["Sc", 0.5807, 0.5053, 0.7716], ["O", 0.9454, 0.1555, 0.9206], ["O", 0.7978, 0.8203, 0.6635], ["O", 0.005, 0.6016, 0.8011], ["O", 0.6301, 0.8091, 0.6249], ["O", 0.113, 0.005, 0.9175], ["O", 0.0391, 0.5241, 0.8607], ["P", 0.3869, 0.6433, 0.7932], ["O", 0.3621, 0.6626, 0.6274], ["O", 0.2634, 0.6047, 0.8148], ["N", 0.7658, 0.2667, 0.8223], ["O", 0.2087, 0.9256, 0.8297], ["P", 0.8206, 0.601, 0.7265], ["O", 0.7238, 0.9156, 0.7134], ["O", 0.6167, 0.0702, 0.8607], ["P", 0.1684, 0.5075, 0.9532], ["O", 0.5647, 0.7887, 0.8927], ["O", 0.6718, 0.7275, 0.8548], ["O", 0.5941, 0.2255, 0.7213]]}, "structure_after_r2scan": {"lattice_angstrom": [[9.228, 5.328, 0.0], [-9.228, 5.328, 0.0], [0.0, 0.0, 46.307]], "sites_fractional": [["Si", 0.0028, 0.4932, 0.5926], ["Si", 0.1781, 0.8379, 0.594], ["Si", 0.9961, 0.99, 0.591], ["Si", 0.1631, 0.3246, 0.5922], ["Si", 0.3345, 0.6636, 0.5917], ["Si", 0.3308, 0.1738, 0.5916], ["Si", 0.5028, 0.5028, 0.5904], ["Si", 0.6619, 0.8298, 0.59], ["Si", 0.5032, 0.0024, 0.5908], ["Si", 0.6624, 0.3253, 0.5923], ["Si", 0.8361, 0.6687, 0.5914], ["Si", 0.8371, 0.1676, 0.5903], ["C", 0.1674, 0.6639, 0.58], ["C", 0.3383, 0.0076, 0.5787], ["C", 0.1605, 0.1599, 0.5777], ["C", 0.3314, 0.4951, 0.5785], ["C", 0.4969, 0.8326, 0.5776], ["C", 0.5025, 0.3356, 0.5783], ["C", 0.6693, 0.6671, 0.577], ["C", 0.8313, 0.9969, 0.5787], ["C", 0.6701, 0.1664, 0.5773], ["C", 0.8333, 0.4964, 0.5811], ["C", 0.0049, 0.8299, 0.578], ["C", 0.0025, 0.3317, 0.5769], ["Si", 0.1667, 0.666, 0.5382], ["Si", 0.3339, 0.0018, 0.5379], ["Si", 0.1652, 0.1651, 0.5373], ["Si", 0.3322, 0.4986, 0.5375], ["Si", 0.4989, 0.8332, 0.5371], ["Si", 0.5007, 0.3337, 0.5374], ["Si", 0.6674, 0.6668, 0.5369], ["Si", 0.8328, 0.9994, 0.5374], ["Si", 0.6672, 0.1669, 0.537], ["Si", 0.8333, 0.4992, 0.5383], ["Si", 0.0016, 0.8329, 0.5376], ["Si", 0.001, 0.3334, 0.5369], ["C", 0.1667, 0.5, 0.5239], ["C", 0.3333, 0.8333, 0.5239], ["C", 0.1667, 1.0, 0.5239], ["C", 0.3333, 0.3333, 0.5239], ["C", 0.5, 0.6667, 0.5239], ["C", 0.5, 0.1667, 0.5239], ["C", 0.6667, 0.5, 0.5239], ["C", 0.8333, 0.8333, 0.5239], ["C", 0.6667, 1.0, 0.5239], ["C", 0.8333, 0.3333, 0.5239], ["C", 0.0, 0.6667, 0.5239], ["C", 0.0, 0.1667, 0.5239], ["Si", 0.1667, 0.5, 0.483], ["Si", 0.3333, 0.8333, 0.483], ["Si", 0.1667, 1.0, 0.483], ["Si", 0.3333, 0.3333, 0.483], ["Si", 0.5, 0.6667, 0.483], ["Si", 0.5, 0.1667, 0.483], ["Si", 0.6667, 0.5, 0.483], ["Si", 0.8333, 0.8333, 0.483], ["Si", 0.6667, 1.0, 0.483], ["Si", 0.8333, 0.3333, 0.483], ["Si", 0.0, 0.6667, 0.483], ["Si", 0.0, 0.1667, 0.483], ["C", 0.1667, 0.6667, 0.4694], ["C", 0.3333, 0.0, 0.4694], ["C", 0.1667, 0.1667, 0.4694], ["C", 0.3333, 0.5, 0.4694], ["C", 0.5, 0.8333, 0.4694], ["C", 0.5, 0.3333, 0.4694], ["C", 0.6667, 0.6667, 0.4694], ["C", 0.8333, 0.0, 0.4694], ["C", 0.6667, 0.1667, 0.4694], ["C", 0.8333, 0.5, 0.4694], ["C", 0.0, 0.8333, 0.4694], ["C", 0.0, 0.3333, 0.4694], ["Si", 0.1667, 0.6667, 0.4287], ["Si", 0.3333, 0.0, 0.4287], ["Si", 0.1667, 0.1667, 0.4287], ["Si", 0.3333, 0.5, 0.4287], ["Si", 0.5, 0.8333, 0.4287], ["Si", 0.5, 0.3333, 0.4287], ["Si", 0.6667, 0.6667, 0.4287], ["Si", 0.8333, 0.0, 0.4287], ["Si", 0.6667, 0.1667, 0.4287], ["Si", 0.8333, 0.5, 0.4287], ["Si", 0.0, 0.8333, 0.4287], ["Si", 0.0, 0.3333, 0.4287], ["C", 1.0, 0.5, 0.4152], ["C", 0.1667, 0.8333, 0.4152], ["C", 0.0, 0.0, 0.4152], ["C", 0.1667, 0.3333, 0.4152], ["C", 0.3333, 0.6667, 0.4152], ["C", 0.3333, 0.1667, 0.4152], ["C", 0.5, 0.5, 0.4152], ["C", 0.6667, 0.8333, 0.4152], ["C", 0.5, 1.0, 0.4152], ["C", 0.6667, 0.3333, 0.4152], ["C", 0.8333, 0.6667, 0.4152], ["C", 0.8333, 0.1667, 0.4152], ["Si", 1.0, 0.5, 0.3743], ["Si", 0.1667, 0.8333, 0.3743], ["Si", 0.0, 0.0, 0.3743], ["Si", 0.1667, 0.3333, 0.3743], ["Si", 0.3333, 0.6667, 0.3743], ["Si", 0.3333, 0.1667, 0.3743], ["Si", 0.5, 0.5, 0.3743], ["Si", 0.6667, 0.8333, 0.3743], ["Si", 0.5, 1.0, 0.3743], ["Si", 0.6667, 0.3333, 0.3743], ["Si", 0.8333, 0.6667, 0.3743], ["Si", 0.8333, 0.1667, 0.3743], ["C", 0.1667, 0.6667, 0.3607], ["C", 0.3333, 0.0, 0.3607], ["C", 0.1667, 0.1667, 0.3607], ["C", 0.3333, 0.5, 0.3607], ["C", 0.5, 0.8333, 0.3607], ["C", 0.5, 0.3333, 0.3607], ["C", 0.6667, 0.6667, 0.3607], ["C", 0.8333, 0.0, 0.3607], ["C", 0.6667, 0.1667, 0.3607], ["C", 0.8333, 0.5, 0.3607], ["C", 0.0, 0.8333, 0.3607], ["C", 0.0, 0.3333, 0.3607], ["H", 0.1667, 0.6667, 0.3376], ["H", 0.3333, 0.0, 0.3376], ["H", 0.1667, 0.1667, 0.3376], ["H", 0.3333, 0.5, 0.3376], ["H", 0.5, 0.8333, 0.3376], ["H", 0.5, 0.3333, 0.3376], ["H", 0.6667, 0.6667, 0.3376], ["H", 0.8333, 0.0, 0.3376], ["H", 0.6667, 0.1667, 0.3376], ["H", 0.8333, 0.5, 0.3376], ["H", 0.0, 0.8333, 0.3376], ["H", 0.0, 0.3333, 0.3376], ["Si", 0.0007, 0.5001, 0.0019], ["Si", 0.1653, 0.8336, 0.0], ["Si", 0.9972, 0.0022, 0.0005], ["Si", 0.1645, 0.3355, 0.0034], ["Si", 0.3301, 0.6648, 0.0029], ["Si", 0.3285, 0.1671, 0.9994], ["Si", 0.4999, 0.5016, 0.9995], ["Si", 0.6701, 0.8337, 0.9984], ["Si", 0.5012, 0.0065, 0.9997], ["Si", 0.6642, 0.3349, 0.9984], ["Si", 0.835, 0.6689, 0.9985], ["Si", 0.8307, 0.1697, 0.0004], ["C", 0.1659, 0.6679, 0.0146], ["C", 0.3331, 0.002, 0.0131], ["C", 0.1648, 0.1689, 0.0139], ["C", 0.334, 0.5007, 0.0148], ["C", 0.5001, 0.8352, 0.0113], ["C", 0.4968, 0.3337, 0.0128], ["C", 0.6667, 0.6669, 0.0131], ["C", 0.8303, 0.0007, 0.0136], ["C", 0.664, 0.169, 0.0139], ["C", 0.8337, 0.5007, 0.0124], ["C", 1.0, 0.8354, 0.0135], ["C", 0.9991, 0.3346, 0.0151], ["Si", 0.1662, 0.667, 0.055], ["Si", 0.3337, 0.0009, 0.054], ["Si", 0.1664, 0.167, 0.0546], ["Si", 0.334, 0.4998, 0.0551], ["Si", 0.5006, 0.8341, 0.0538], ["Si", 0.4994, 0.3332, 0.0537], ["Si", 0.6671, 0.6668, 0.0538], ["Si", 0.8323, 0.9994, 0.0541], ["Si", 0.6656, 0.1672, 0.0542], ["Si", 0.8332, 0.5, 0.0538], ["Si", 0.9996, 0.8334, 0.054], ["Si", 0.9994, 0.3332, 0.0552], ["C", 0.1667, 0.5, 0.0678], ["C", 0.3333, 0.8333, 0.0678], ["C", 0.1667, 1.0, 0.0678], ["C", 0.3333, 0.3333, 0.0678], ["C", 0.5, 0.6667, 0.0678], ["C", 0.5, 0.1667, 0.0678], ["C", 0.6667, 0.5, 0.0678], ["C", 0.8333, 0.8333, 0.0678], ["C", 0.6667, 1.0, 0.0678], ["C", 0.8333, 0.3333, 0.0678], ["C", 0.0, 0.6667, 0.0678], ["C", 0.0, 0.1667, 0.0678], ["Si", 0.1667, 0.5, 0.1087], ["Si", 0.3333, 0.8333, 0.1087], ["Si", 0.1667, 1.0, 0.1087], ["Si", 0.3333, 0.3333, 0.1087], ["Si", 0.5, 0.6667, 0.1087], ["Si", 0.5, 0.1667, 0.1087], ["Si", 0.6667, 0.5, 0.1087], ["Si", 0.8333, 0.8333, 0.1087], ["Si", 0.6667, 1.0, 0.1087], ["Si", 0.8333, 0.3333, 0.1087], ["Si", 0.0, 0.6667, 0.1087], ["Si", 0.0, 0.1667, 0.1087], ["C", 0.1667, 0.6667, 0.1224], ["C", 0.3333, 0.0, 0.1224], ["C", 0.1667, 0.1667, 0.1224], ["C", 0.3333, 0.5, 0.1224], ["C", 0.5, 0.8333, 0.1224], ["C", 0.5, 0.3333, 0.1224], ["C", 0.6667, 0.6667, 0.1224], ["C", 0.8333, 0.0, 0.1224], ["C", 0.6667, 0.1667, 0.1224], ["C", 0.8333, 0.5, 0.1224], ["C", 0.0, 0.8333, 0.1224], ["C", 0.0, 0.3333, 0.1224], ["Si", 0.1667, 0.6667, 0.1631], ["Si", 0.3333, 0.0, 0.1631], ["Si", 0.1667, 0.1667, 0.1631], ["Si", 0.3333, 0.5, 0.1631], ["Si", 0.5, 0.8333, 0.1631], ["Si", 0.5, 0.3333, 0.1631], ["Si", 0.6667, 0.6667, 0.1631], ["Si", 0.8333, 0.0, 0.1631], ["Si", 0.6667, 0.1667, 0.1631], ["Si", 0.8333, 0.5, 0.1631], ["Si", 0.0, 0.8333, 0.1631], ["Si", 0.0, 0.3333, 0.1631], ["C", 1.0, 0.5, 0.1766], ["C", 0.1667, 0.8333, 0.1766], ["C", 0.0, 0.0, 0.1766], ["C", 0.1667, 0.3333, 0.1766], ["C", 0.3333, 0.6667, 0.1766], ["C", 0.3333, 0.1667, 0.1766], ["C", 0.5, 0.5, 0.1766], ["C", 0.6667, 0.8333, 0.1766], ["C", 0.5, 1.0, 0.1766], ["C", 0.6667, 0.3333, 0.1766], ["C", 0.8333, 0.6667, 0.1766], ["C", 0.8333, 0.1667, 0.1766], ["Si", 1.0, 0.5, 0.2175], ["Si", 0.1667, 0.8333, 0.2175], ["Si", 0.0, 0.0, 0.2175], ["Si", 0.1667, 0.3333, 0.2175], ["Si", 0.3333, 0.6667, 0.2175], ["Si", 0.3333, 0.1667, 0.2175], ["Si", 0.5, 0.5, 0.2175], ["Si", 0.6667, 0.8333, 0.2175], ["Si", 0.5, 1.0, 0.2175], ["Si", 0.6667, 0.3333, 0.2175], ["Si", 0.8333, 0.6667, 0.2175], ["Si", 0.8333, 0.1667, 0.2175], ["C", 0.1667, 0.6667, 0.2311], ["C", 0.3333, 0.0, 0.2311], ["C", 0.1667, 0.1667, 0.2311], ["C", 0.3333, 0.5, 0.2311], ["C", 0.5, 0.8333, 0.2311], ["C", 0.5, 0.3333, 0.2311], ["C", 0.6667, 0.6667, 0.2311], ["C", 0.8333, 0.0, 0.2311], ["C", 0.6667, 0.1667, 0.2311], ["C", 0.8333, 0.5, 0.2311], ["C", 0.0, 0.8333, 0.2311], ["C", 0.0, 0.3333, 0.2311], ["H", 0.1667, 0.6667, 0.2542], ["H", 0.3333, 0.0, 0.2542], ["H", 0.1667, 0.1667, 0.2542], ["H", 0.3333, 0.5, 0.2542], ["H", 0.5, 0.8333, 0.2542], ["H", 0.5, 0.3333, 0.2542], ["H", 0.6667, 0.6667, 0.2542], ["H", 0.8333, 0.0, 0.2542], ["H", 0.6667, 0.1667, 0.2542], ["H", 0.8333, 0.5, 0.2542], ["H", 0.0, 0.8333, 0.2542], ["H", 0.0, 0.3333, 0.2542], ["Sc", 0.0302, 0.3535, 0.887], ["O", 0.4138, 0.411, 0.8631], ["O", 0.7325, 0.9651, 0.8312], ["O", 0.512, 0.5367, 0.6258], ["P", 0.5046, 0.1625, 0.7496], ["Sc", 0.9931, 0.0499, 0.8751], ["N", 0.1677, 0.2575, 0.8903], ["O", 0.5025, 0.0297, 0.9633], ["Sc", 0.1772, 0.6759, 0.8376], ["O", 0.3401, 0.3777, 0.6691], ["O", 0.6799, 0.0528, 0.9223], ["O", 0.3678, 0.0188, 0.7515], ["O", 0.8508, 0.5846, 0.7604], ["O", 0.6213, 0.1715, 0.7742], ["P", 0.3246, 0.2829, 0.8828], ["O", 0.3482, 0.813, 0.8606], ["O", 0.9755, 0.3095, 0.6735], ["O", 0.4723, 0.28, 0.7586], ["O", 0.3283, 0.2281, 0.6246], ["P", 0.8354, 0.1891, 0.9332], ["O", 0.0365, 0.505, 0.9657], ["O", 0.1719, 0.8285, 0.9653], ["N", 0.9863, 0.8085, 0.7937], ["N", 0.8353, 0.8751, 0.8955], ["Sc", 0.5973, 0.4943, 0.8391], ["O", 0.6549, 0.5154, 0.7269], ["O", 0.803, 0.0915, 0.7265], ["P", 0.915, 0.8266, 0.6474], ["O", 0.5343, 0.0196, 0.626], ["P", 0.5204, 0.9864, 0.9314], ["Sc", 0.1497, 0.1849, 0.9345], ["O", 0.5434, 0.7629, 0.804], ["O", 0.1647, 0.1034, 0.6662], ["O", 0.4776, 0.1196, 0.8199], ["O", 0.5538, 0.9215, 0.7461], ["O", 0.6737, 0.8261, 0.9628], ["P", 0.0051, 0.6853, 0.7773], ["O", 0.3314, 0.6689, 0.7682], ["O", 0.7851, 0.9519, 0.7708], ["O", 0.3117, 0.1431, 0.8701], ["O", 0.8593, 0.1891, 0.6257], ["O", 0.653, 0.3433, 0.9639], ["Sc", 0.2611, 0.9854, 0.938], ["P", 0.9965, 0.3146, 0.642], ["P", 0.7061, 0.9492, 0.743], ["O", 0.1169, 0.736, 0.7541], ["O", 0.2933, 0.8428, 0.6982], ["P", 0.041, 0.8403, 0.8267], ["O", 0.1644, 0.3577, 0.9658], ["O", 0.6852, 0.1633, 0.6678], ["O", 0.5145, 0.6707, 0.6714], ["O", 0.4191, 0.5035, 0.7859], ["O", 0.4378, 0.8255, 0.9312], ["O", 0.8567, 0.4506, 0.7163], ["P", 0.2458, 0.2487, 0.6522], ["O", 0.6517, 0.3766, 0.8052], ["Sc", 0.7874, 0.2407, 0.7052], ["Sc", 0.5911, 0.4331, 0.9346], ["Sc", 0.7816, 0.8374, 0.8045], ["O", 0.4438, 0.0448, 0.9122], ["Sc", 0.8647, 0.4644, 0.8368], ["O", 0.9854, 0.9413, 0.8371], ["O", 0.978, 0.7005, 0.8452], ["O", 0.0106, 0.4587, 0.6279], ["O", 0.9973, 0.0122, 0.9657], ["O", 0.3079, 0.6278, 0.9666], ["O", 0.8847, 0.7008, 0.7093], ["O", 0.8609, 0.32, 0.9156], ["O", 0.217, 0.8558, 0.6271], ["Sc", 0.6872, 0.6922, 0.6977], ["P", 0.7568, 0.109, 0.8452], ["O", 0.9739, 0.96, 0.626], ["Sc", 0.3976, 0.0204, 0.8576], ["P", 0.6862, 0.7379, 0.8886], ["Sc", 0.2389, 0.933, 0.6698], ["O", 0.6934, 0.6254, 0.8031], ["O", 0.4343, 0.1226, 0.6614], ["P", 0.6232, 0.2182, 0.8063], ["O", 0.8384, 0.6747, 0.9638], ["N", 0.8314, 0.194, 0.9658], ["P", 0.5029, 0.6664, 0.6397], ["O", 0.1828, 0.5023, 0.9216], ["O", 0.7122, 0.4428, 0.8615], ["O", 0.3959, 0.3035, 0.9139], ["N", 0.6536, 0.6254, 0.9146], ["O", 0.4927, 0.5073, 0.9638], ["N", 0.1345, 0.2982, 0.63], ["N", 0.8985, 0.1734, 0.8634], ["Sc", 0.5129, 0.6828, 0.9359], ["O", 0.303, 0.1557, 0.9641], ["O", 0.6376, 0.291, 0.6275], ["Sc", 0.8756, 0.8424, 0.9375], ["Sc", 0.5244, 0.8076, 0.8485], ["O", 0.8351, 0.6879, 0.6267], ["P", 0.5705, 0.1489, 0.6475], ["Sc", 0.33, 0.8231, 0.7384], ["O", 0.0242, 0.809, 0.6635], ["Sc", 0.588, 0.4843, 0.7716], ["O", 0.9472, 0.1488, 0.9218], ["O", 0.8046, 0.8324, 0.6663], ["O", 0.0148, 0.5821, 0.7995], ["O", 0.6309, 0.8052, 0.6252], ["O", 0.1042, 0.9905, 0.9182], ["O", 0.0426, 0.4957, 0.8585], ["P", 0.397, 0.6322, 0.7932], ["O", 0.3623, 0.6599, 0.6276], ["O", 0.307, 0.6033, 0.8216], ["N", 0.7613, 0.2299, 0.8227], ["O", 0.2053, 0.9, 0.8301], ["P", 0.8201, 0.5627, 0.7261], ["O", 0.6928, 0.819, 0.7253], ["O", 0.6048, 0.0393, 0.8612], ["P", 0.1668, 0.4995, 0.9532], ["O", 0.5523, 0.763, 0.8917], ["O", 0.6662, 0.6972, 0.8558], ["O", 0.5928, 0.1943, 0.7222]]}, "definitions": "The barrier for holes is the channel's valence edge less the insulator's, and that for electrons is the insulator's conduction edge less the channel's. By our own rule, the glass's valence edge passes over one filled level for every 20 anions, which in oxides usually puts it 0.2 to 0.7 eV under the highest, and with nitrogen can put it further. Its conduction edge passes over up to as many empty levels that are spread over fewer than ten atoms.", "run_times": ["r²SCAN and HSE06 on the channel's crystal (8 atoms): 8 s on 16 vCPUs (Intel Xeon).", "melt, quench and vibrations of the glass with PET-MAD, 6 runs (110 atoms): 1,606 to 2,238 s each on 4 vCPUs (AMD EPYC).", "r²SCAN relaxation of the glass in the DFT code, 6 runs (110 atoms): 210 to 949 s each on 16 vCPUs (AMD EPYC).", "levels of the glass in the DFT code, once with HSE06 and twice with dielectric-dependent PBE0, 6 runs (110 atoms): 282 to 519 s each on 16 vCPUs (AMD EPYC, Intel Xeon).", "melt and quench of the insulator on the channel with PET-MAD, 10 runs (284 atoms): 813 to 2,156 s each on 16 vCPUs (AMD EPYC, Intel Xeon).", "r²SCAN relaxation of the stack in the DFT code, 10 runs (380 atoms): 261 to 883 s each on 16 vCPUs (AMD EPYC, Intel Xeon)."]}